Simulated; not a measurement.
{"formula": "InGaSn2", "space_group": "P4/mmm", "property": "relaxed structure and formation energy", "method": {"name": "r²SCAN", "program": "dft", "known_error": "On alloys and other crystals with few anions or none in our tests, it missed measured formation enthalpies by 0.05 eV per atom and volumes by 1.5% on average. Its competing phases and elements may have used any of our builds. Put on one zero, their energies agreed within 0.13 meV per atom in nine of ten, but about one magnetic run in fifty ended in another state."}, "notes": ["A learned potential took the relaxation's first steps, and DFT finished it. No distortion of lower symmetry was looked for, except any that an order of spins or orbitals brings, so the crystal may be unstable against one.", "The values with spin–orbit coupling rest on a further run, with no atom moved. All the others leave it out.", "The hull is built from a list of measured and predicted phases of these elements, in the same method. Most of those were relaxed by a learned potential and then loosely by DFT, which in a few left the potential's cell as it was.", "The states at the Fermi level are averaged over about 0.1 eV.", "The formation energy is relative to tetragonal In, α-Ga and grey Sn.", "Our list of phases has no other structure of this formula, so none was compared.", "r²SCAN puts grey tin, the reference for Sn, about 0.1 eV per atom too far below white tin, the metal (against the real difference in Mehl et al., arXiv:2010.07168). So a metal's formation energy can be about 0.1 eV too high for each Sn atom, as our fit to measured intermetallics also finds, with a wide scatter. That changes its energy above the hull only where elemental Sn is a competing phase."], "caution": "Some of these results are doubtful; see the notes after them.", "structure": {"cell": {"a": 4.557, "c": 4.825}, "sites": [["In", "1a", 0, 0, 0], ["Ga", "1c", 0.5, 0.5, 0], ["Sn", "2e", 0, 0.5, 0.5]], "relaxed_in": "r²SCAN", "before_relaxation": {"source": "a calculated one from the Alexandria database", "space_group": "P4/mmm", "cell": {"a": 4.664, "c": 4.731}, "sites": [["In", "1a", 0, 0, 0], ["Ga", "1c", 0.5, 0.5, 0], ["Sn", "2e", 0, 0.5, 0.5]]}}, "values": {"formation_energy_eV_per_atom": 0.184, "energy_above_hull_meV_per_atom": 184, "cohesive_energy_eV_per_atom": 2.76, "band_gap_eV": 0.0, "states_at_fermi_level_per_eV_per_atom": 0.47, "unenhanced_sommerfeld_coefficient_mJ_per_K2_per_mol_of_atoms": 1.11, "density_g_per_cm3": 6.99, "volume_Å3_per_atom": 25.05, "magnetic_order": "none", "formation_energy_with_spin_orbit_eV_per_atom": 0.187, "band_gap_with_spin_orbit_eV": 0.0, "states_at_fermi_level_with_spin_orbit_per_eV_per_atom": 0.47, "dimensions_of_bonding": 3, "is_polar": false, "nearest_neighbours_Å": {"In–Ga": 3.22, "Sn–Sn": 3.22}, "neighbours": {"In": "4 Ga at 3.22 Å and 8 Sn at 3.32 Å [cuboctahedron]", "Ga": "4 In at 3.22 Å and 8 Sn at 3.32 Å [cuboctahedron]", "Sn": "4 Sn at 3.22 Å, 4 In at 3.32 Å and 4 Ga at 3.32 Å [cuboctahedron]"}, "lowest_mixture_of_other_formulas": [{"formula": "Sn", "share_of_atoms": 0.5}, {"formula": "Ga", "share_of_atoms": 0.25}, {"formula": "In", "share_of_atoms": 0.25}], "energy_above_that_mixture_meV_per_atom": 184}, "notes_on_the_results": {"notes": ["In a separate calculation of its elastic constants at 0 K, a strain lowered the structure's energy, so it came out mechanically unstable. These values are for it undistorted.", "No moments survive from a start with parallel spins."]}, "run_times": {"relaxation_and_ground_state": ["The learned potential PET-MAD, first guess at the structure, which DFT may not use (4 atoms): 10 s on 4 vCPUs (AMD EPYC).", "r²SCAN single point, 3 runs (4 atoms): from 8 s (320 k-points, light settings) to 11 s (320 k-points, spin-polarised, light settings) on 4 vCPUs (Intel Xeon), summing to 28 s.", "r²SCAN relaxation (4 atoms, 360 k-points, 9 steps): 16 s on 4 vCPUs (Intel Xeon).", "r²SCAN relaxation (4 atoms, 2,178 k-points, 5 steps): 10 s on 16 vCPUs (Intel Xeon).", "r²SCAN single point with band energies (4 atoms, 432 k-points, bands at 209 k-points): 14 s on 4 vCPUs (Intel Xeon).", "r²SCAN single point with density of states (4 atoms, 1,372 k-points): 15 s on 4 vCPUs (Intel Xeon).", "r²SCAN+SOC single point with density of states (4 atoms, 1,372 k-points): 8 s on 16 vCPUs (AMD EPYC).", "Together these used 10 vCPU-minutes."]}}